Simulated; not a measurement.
{"series": "Ions by the loss of CO from MCl2(CO), in the gas", "what_changes": "the central atom, M", "about": "These values are gathered from the members' own records, and the series may have further members that aren't given here. A pair of members is compared in the methods that have both. The methods disagree on it if two put it in opposite orders, each by more than any stated margin, and it's otherwise too close to tell if one is within that margin. Signs are counted likewise. A percentage is null where the mean size is within the margin. Agreement between methods doesn't show that they're right.", "quantities": [{"quantity": "the threshold at 0 K of dissociative ionisation, in eV", "methods_and_checks": ["A threshold is the least energy that an electron has to bring for the parts at rest, with no barrier or resonance calculated, and a negative one means that the step gives out energy. Single points in PySCF, in a triple-zeta basis with diffuse functions (quadruple zeta for CCSD(T)), on ωB97X-D3(BJ) structures, with a shared spin–orbit shift and, unless the value is vertical, zero-point energy. A member may never have been made. Each ion has the lowest form that any start reached. Other isomers weren't searched for, and may lie lower. The check that follows covers only the members that are marked as within it. On 16 measured thresholds of dissociative ionisation (of halomethanes, three hydrides and three carbonyls), ωB97M-V is off by a mean of 0.25 eV (2.1%), which passes the limit of 3% that was set beforehand, as do its trends."], "members": [{"member": "e⁻ + MoCl2(CO) → MoCl2⁺ + CO + 2 e⁻", "note": "The methods disagree on the spin of MoCl2(CO): the triplet is lower in B2GP-PLYP-D3(BJ), by up to 0.05 eV. The relaxed MoCl2(CO) is taken as the quintet in every method.", "ωB97M-V": 9.67, "PBE0-D3(BJ)": 9.85, "r²SCAN-D4": 9.83, "B2GP-PLYP-D3(BJ)": 9.64, "CCSD(T)": 9.59}, {"member": "e⁻ + FeCl2(CO) → FeCl2⁺ + CO + 2 e⁻", "ωB97M-V": 10.85, "PBE0-D3(BJ)": 10.63, "r²SCAN-D4": 10.36, "B2GP-PLYP-D3(BJ)": 10.79, "CCSD(T)": 10.62}, {"member": "e⁻ + RuCl2(CO) → RuCl2⁺ + CO + 2 e⁻", "ωB97M-V": 10.91, "PBE0-D3(BJ)": 11.1, "r²SCAN-D4": 11.13, "B2GP-PLYP-D3(BJ)": 11.03, "CCSD(T)": 10.98}, {"member": "e⁻ + PtCl2(CO) → PtCl2⁺ + CO + 2 e⁻", "ωB97M-V": 12.05, "PBE0-D3(BJ)": 12.14, "r²SCAN-D4": 12.21, "B2GP-PLYP-D3(BJ)": 12.23, "CCSD(T)": 12.19}, {"member": "e⁻ + ZnCl2(CO) → ZnCl2⁺ + CO + 2 e⁻", "ωB97M-V": 11.88, "PBE0-D3(BJ)": 11.62, "r²SCAN-D4": 11.44, "B2GP-PLYP-D3(BJ)": 11.87, "CCSD(T)": 11.93}, {"member": "e⁻ + SiCl2(CO) → SiCl2⁺ + CO + 2 e⁻", "note": "SiCl2(CO) has its CO only loosely held, 2.7 Å from Si at the nearest, with no true bond.", "ωB97M-V": 9.68, "PBE0-D3(BJ)": 9.57, "r²SCAN-D4": 9.4, "B2GP-PLYP-D3(BJ)": 9.57, "CCSD(T)": 9.65}, {"member": "e⁻ + GeCl2(CO) → GeCl2⁺ + CO + 2 e⁻", "ωB97M-V": 10.25, "PBE0-D3(BJ)": 10.19, "r²SCAN-D4": 10.13, "B2GP-PLYP-D3(BJ)": 10.23, "CCSD(T)": 10.26}, {"member": "e⁻ + SnCl2(CO) → SnCl2⁺ + CO + 2 e⁻", "ωB97M-V": 10.11, "PBE0-D3(BJ)": 10.05, "r²SCAN-D4": 10.02, "B2GP-PLYP-D3(BJ)": 10.17, "CCSD(T)": 10.16}], "agreement": {"margin": 0.05, "all methods": {"on_each_member's_sign": {"agree": 8, "disagree": 0}, "on_each_pair's_order": {"agree": 27, "disagree": 1}}, "PBE0-D3(BJ) against ωB97M-V": {"on_each_member's_sign": {"agree": 8, "disagree": 0}, "on_each_pair's_order": {"agree": 27, "disagree": 0, "too_close_to_tell": 1}, "mean_difference": -0.0312, "mean_absolute_difference_as_percent_of_the_mean_size": 1.4, "mean_absolute_difference_in_changes_between_members_as_percent_of_their_mean_size": 18.8}, "r²SCAN-D4 against ωB97M-V": {"on_each_member's_sign": {"agree": 8, "disagree": 0}, "on_each_pair's_order": {"agree": 27, "disagree": 0, "too_close_to_tell": 1}, "mean_difference": -0.11, "mean_absolute_difference_as_percent_of_the_mean_size": 2.3, "mean_absolute_difference_in_changes_between_members_as_percent_of_their_mean_size": 30.4}, "B2GP-PLYP-D3(BJ) against ωB97M-V": {"on_each_member's_sign": {"agree": 8, "disagree": 0}, "on_each_pair's_order": {"agree": 27, "disagree": 0, "too_close_to_tell": 1}, "mean_difference": 0.0162, "mean_absolute_difference_as_percent_of_the_mean_size": 0.7, "mean_absolute_difference_in_changes_between_members_as_percent_of_their_mean_size": 10.5}, "CCSD(T) against ωB97M-V": {"on_each_member's_sign": {"agree": 8, "disagree": 0}, "on_each_pair's_order": {"agree": 27, "disagree": 0, "too_close_to_tell": 1}, "mean_difference": -0.0025, "mean_absolute_difference_as_percent_of_the_mean_size": 0.8, "mean_absolute_difference_in_changes_between_members_as_percent_of_their_mean_size": 11.8}}}, {"quantity": "the threshold at 0 K of dissociative attachment, with the electron on what remains, in eV", "methods_and_checks": ["A threshold is the least energy that an electron has to bring for the parts at rest, with no barrier or resonance calculated, and a negative one means that the step gives out energy. Single points in PySCF, in a triple-zeta basis with diffuse functions (quadruple zeta for CCSD(T)), on ωB97X-D3(BJ) structures, with a shared spin–orbit shift and, unless the value is vertical, zero-point energy. A member may never have been made. Each ion has the lowest form that any start reached. Other isomers weren't searched for, and may lie lower. Thresholds of attachment aren't checked against measurements."], "members": [{"member": "e⁻ + MoCl2(CO) → MoCl2⁻ + CO", "note": "The methods disagree on the spin of MoCl2(CO): the triplet is lower in B2GP-PLYP-D3(BJ), by up to 0.05 eV. The relaxed MoCl2(CO) is taken as the quintet in every method.", "ωB97M-V": -1.38, "PBE0-D3(BJ)": -1.17, "r²SCAN-D4": -1.03, "B2GP-PLYP-D3(BJ)": -1.28, "CCSD(T)": -1.48}, {"member": "e⁻ + FeCl2(CO) → FeCl2⁻ + CO", "note": "In the reference determinant of B2GP-PLYP-D3(BJ), FeCl2⁻ is a mixture of spins (⟨S²⟩ is 4.17, against 3.75 for a pure quartet), which makes B2GP-PLYP-D3(BJ) less sure.", "ωB97M-V": -1.65, "PBE0-D3(BJ)": -1.34, "r²SCAN-D4": -1.32, "B2GP-PLYP-D3(BJ)": -1.42, "CCSD(T)": -1.44}, {"member": "e⁻ + RuCl2(CO) → RuCl2⁻ + CO", "ωB97M-V": -1.61, "PBE0-D3(BJ)": -1.02, "r²SCAN-D4": -0.77, "B2GP-PLYP-D3(BJ)": -1.29, "CCSD(T)": -1.46}, {"member": "e⁻ + PtCl2(CO) → PtCl2⁻ + CO", "ωB97M-V": -2.13, "PBE0-D3(BJ)": -1.67, "r²SCAN-D4": -1.46, "B2GP-PLYP-D3(BJ)": -1.76, "CCSD(T)": -2.02}, {"member": "e⁻ + ZnCl2(CO) → ZnCl2⁻ + CO", "ωB97M-V": -0.95, "PBE0-D3(BJ)": -0.96, "r²SCAN-D4": -1.01, "B2GP-PLYP-D3(BJ)": -0.91, "CCSD(T)": -0.84}, {"member": "e⁻ + SiCl2(CO) → SiCl2⁻ + CO", "note": "SiCl2(CO) has its CO only loosely held, 2.7 Å from Si at the nearest, with no true bond.", "ωB97M-V": -1.02, "PBE0-D3(BJ)": -1.19, "r²SCAN-D4": -1.27, "B2GP-PLYP-D3(BJ)": -1.1, "CCSD(T)": -1.14}, {"member": "e⁻ + GeCl2(CO) → GeCl2⁻ + CO", "ωB97M-V": -1.3, "PBE0-D3(BJ)": -1.32, "r²SCAN-D4": -1.39, "B2GP-PLYP-D3(BJ)": -1.28, "CCSD(T)": -1.34}, {"member": "e⁻ + SnCl2(CO) → SnCl2⁻ + CO", "ωB97M-V": -1.42, "PBE0-D3(BJ)": -1.4, "r²SCAN-D4": -1.46, "B2GP-PLYP-D3(BJ)": -1.36, "CCSD(T)": -1.42}], "agreement": {"margin": 0.05, "all methods": {"on_each_member's_sign": {"agree": 8, "disagree": 0}, "on_each_pair's_order": {"agree": 13, "disagree": 10, "too_close_to_tell": 5}}, "PBE0-D3(BJ) against ωB97M-V": {"on_each_member's_sign": {"agree": 8, "disagree": 0}, "on_each_pair's_order": {"agree": 18, "disagree": 6, "too_close_to_tell": 4}, "mean_difference": 0.174, "mean_absolute_difference_as_percent_of_the_mean_size": 15.6, "mean_absolute_difference_in_changes_between_members_as_percent_of_their_mean_size": 71.6}, "r²SCAN-D4 against ωB97M-V": {"on_each_member's_sign": {"agree": 8, "disagree": 0}, "on_each_pair's_order": {"agree": 14, "disagree": 9, "too_close_to_tell": 5}, "mean_difference": 0.219, "mean_absolute_difference_as_percent_of_the_mean_size": 22.9, "mean_absolute_difference_in_changes_between_members_as_percent_of_their_mean_size": 105.3}, "B2GP-PLYP-D3(BJ) against ωB97M-V": {"on_each_member's_sign": {"agree": 8, "disagree": 0}, "on_each_pair's_order": {"agree": 22, "disagree": 1, "too_close_to_tell": 5}, "mean_difference": 0.132, "mean_absolute_difference_as_percent_of_the_mean_size": 10.6, "mean_absolute_difference_in_changes_between_members_as_percent_of_their_mean_size": 42.5}, "CCSD(T) against ωB97M-V": {"on_each_member's_sign": {"agree": 8, "disagree": 0}, "on_each_pair's_order": {"agree": 22, "disagree": 0, "too_close_to_tell": 6}, "mean_difference": 0.04, "mean_absolute_difference_as_percent_of_the_mean_size": 7.3, "mean_absolute_difference_in_changes_between_members_as_percent_of_their_mean_size": 33.3}}}]}